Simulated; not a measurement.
{"formula": "InIr2O6", "space_group": "P2_1/m", "property": "magnetic ground state among collinear orders", "method": {"name": "r²SCAN", "program": "dft", "known_error": "On insulators without a U in our tests, it told rightly whether a magnet has a net moment or is an antiferromagnet in 124 of 135, missed measured ordered moments by 0.4 μB on average, and gave an order to 9 of 22 that really have none. Its competing phases and elements may have used one too. Put on one zero, their energies agreed within 0.13 meV per atom in nine of ten, but about one magnetic run in fifty ended in another state."}, "notes": ["The moments are spins alone, and a site's is that within a sphere whose radius is about 0.4 of its atom's shortest bond.", "A label such as O1 counts that element's sites, in the structure's order.", "The values with spin–orbit coupling rest on a further run, with no atom moved and the spins started along c. All the others leave it out.", "The ground state's band edges weren't searched for again with spin–orbit coupling, so its gap with that may be too wide. The ground state's two gaps alone don't show whether spin–orbit coupling has inverted the bands.", "The gap of an oxide of Zn, Cd, In or tetravalent Sn in r²SCAN is often half the real one."], "caution": "Some of these results are doubtful; see the notes after them.", "structure": {"cell": {"a": 4.738, "b": 8.922, "c": 4.893, "beta": 90.66}, "sites": [["In", "2e", 0.0108, 0.25, 0.2085], ["Ir", "4f", 0.4977, 0.0781, 0.7201], ["O", "2e", 0.2744, 0.25, 0.5684], ["O", "2e", 0.7132, 0.25, 0.8717], ["O", "4f", 0.2382, 0.5794, 0.5864], ["O", "4f", 0.2855, 0.077, 0.0597]], "relaxed_in": "r²SCAN", "starting_structure": "a calculated one from the Alexandria database"}, "values": {"magnetic_order": "antiferromagnetic", "kind_of_order_is_decided_in_this_method": true, "net_moment_μB_per_formula_unit": 0.0, "site_moments_μB": {"Ir": [0.2, -0.2], "O1": [0.09, -0.09], "O3": [0.1, -0.1]}, "with_spin_orbit": {"sizes_of_spin_moments_μB": {"Ir": 0.16}}, "without_it_on_the_same_k_points": {"sizes_of_spin_moments_μB": {"Ir": 0.2}}, "list_of_orders_from_another_structure_or_filling": [{"order": "spins opposed in none of the Ir–Ir pairs at 2.90 Å and all at 4.74 Å (0.6 μB on Ir)", "energy_meV_per_magnetic_atom": -4.7}, {"order": "parallel spins (0.7 μB on Ir)", "energy_meV_per_magnetic_atom": 0}, {"order": "the ground state's order (spins opposed in 1/3 of the Ir–Ir pairs at 2.90 Å and all at 4.74 Å)", "energy_meV_per_magnetic_atom": 20}, {"order": "spins opposed in 1/3 of the Ir–Ir pairs at 2.90 Å and none at 4.74 Å (0.5 μB on Ir)", "energy_meV_per_magnetic_atom": 32}]}, "ground_state": {"method": "r²SCAN", "program": "dft", "energy_above_hull_meV_per_atom": 88}, "notes_on_the_results": {"notes": ["By their coarse meshes of k-points, the list's energies can be several meV off.", "The runs in the list of orders had another structure, spin state or filling of the orbitals than the ground state, so their energies don't measure the coupling of its spins.", "The crystal's relaxation began in space group P-31m with 9 atoms in the primitive cell, and didn't keep that symmetry.", "Spins are parallel out to 2.57 Å, and opposed in half of the Ir–Ir pairs at 3.07 Å. The spins form (1 0 −1) layers 1.5 to 1.9 Å apart, two up and two down.", "This is the lowest state found from 17 collinear starts. The list's distances and energies, per Ir, are from rougher runs with fewer k-points, on one structure from earlier in the search, far from the final one. With the two compared states relaxed and with the full k-points, this state lies 4.0 meV per Ir below parallel spins. The order that is lowest in the list ends 72 meV per Ir above this one. It seems to lack the change of structure that this one has. So that difference may be no coupling of the spins, and the pattern of the opposed spins is in doubt. The list leaves out further states, from +43 up.", "This order ends lower than in the list, after a relaxation that strains the crystal by up to 2.8% and shifts atoms by up to 0.21 Å.", "Parallel spins gain 60 meV per Ir by a distortion that changes the crystal's symmetry, to which an opposed order led, and the comparison allows for that."]}}